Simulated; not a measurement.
{"formula": "La5Au3", "space_group": "P6_3/mcm", "property": "Bader charges", "method": {"name": "r²SCAN, with Bader's analysis of the density", "program": "our DFT code", "known_error": "In our tests on over 100 crystals, our DFT code's and VASP's mean charges of an element differed by 0.01 e in the median, and by about 0.3 e at most, in perchlorates, where our DFT code's match a calculation with all the electrons."}, "notes": ["Sites are numbered by element in the order of the structure's list, and are given only where an element's atoms differ by 0.05 e or more.", "A Bader charge is not an oxidation state: in a salt it's usually smaller, and in an alloy it also counts how the atoms share the space.", "Our own script averages the atoms' charges, and gives any maximum of the density on a bond between two like atoms of a non-metal or metalloid to those atoms.", "Electrons between the atoms, as in an electride, count as an atom's unless the density has a maximum there.", "The values leave out spin–orbit coupling."], "values": {"mean_charges_e": {"La": 1.11, "Au": -1.86}, "charges_of_unlike_sites_e": {"La1": 1.25, "La2": 1.02}, "mean_basin_volumes_Å3": {"La": 27.3, "Au": 34.8}}, "structure": {"cell": {"a": 8.886, "c": 7.053}, "sites": [["La", "4d", "1/3", "2/3", 0], ["La", "6g", 0.2442, 0, 0.25], ["Au", "6g", 0.6031, 0, 0.25]], "relaxed_in": "r²SCAN", "starting_structure": "a calculated one from the Alexandria database"}, "ground_state": {"method": "r²SCAN", "program": "our DFT code", "energy_above_hull_meV_per_atom": 41, "magnetic_order": "none"}, "run_times": {"this_property": ["Our DFT code, r²SCAN single point with Bader charges (16 atoms, 252 k-points): 57 s on 4 vCPUs (Intel Xeon)."]}}